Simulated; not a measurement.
{"material": "amorphous Ti₀.₇Sc₀.₃O₁.₈₅ on GaN", "family": "amorphous insulators on GaN and silicon carbide", "design": {"channel": "GaN", "host": "Ti", "guest": "Sc", "share": 0.3, "nitrogen": 0}, "what": "one periodic stack of amorphous Ti₀.₇Sc₀.₃O₁.₈₅ and GaN(0001), with two interfaces", "formula": "Ga120Sc12Ti28H18N120O83", "method": "Quenched from the melt with the learned potential PET-MAD, and partly relaxed in r²SCAN with the channel's inner planes held. The barriers use this stack's line-up, HSE06 edges for the channel, and dielectric-dependent PBE0 edges for the vibrating glass. The channel is two mirrored halves, whose backs are capped with hydrogen and face each other across a gap.", "check_against_measurements": {"summary": "Barriers for holes were compared with 18 photoemission values from three groups, mostly of simple oxides on GaN. A change of insulator within one group's values was 0.63 eV off, against 1.03 eV for predicting no change, but among the metal oxides alone it was hardly better than predicting no change. Barriers for electrons failed the same check (1.6 eV off, no better than no change), and oxynitrides, the interface's own dipole and the other properties are unchecked.", "properties": {"barrier for holes": {"bar": "missed, with an error in a change of 0.63 eV, where 0.5 was allowed and predicting no change gives 1.03", "least_change_taken_as_resolved": "0.65 eV"}}, "failed": {"barrier for electrons": "an error in a change of 1.63 eV, against a bar of 0.50 and 1.60 for predicting no change"}}, "known_limit": "Against 12 measured cases on GaN and SiC, ten of this method's conduction edges were within about 0.8 eV, as often high as low. MgO's was about 3 eV too low, and that of an oxide of Al and Ti 1.5 eV too high. So a change in the barrier for electrons between insulators was no better than predicting none.", "caveats": ["By our own rule, a cell is partly crystallised if its cations' strongest Bragg peak is over half a perfect crystal's. Glassy ones have 0.15 to 0.4 of it, and some lie between.", "The hybrid's gaps of these glasses can miss those of real films by about 2 eV either way. Silica's is 9.9 eV against a measured 8.9 (Afanas'ev and Stesmans, 2000), and MgO's barriers on GaN are 2.3 eV for holes and 0.1 for electrons, against a measured 1.2 and 2.8 (Supardan and colleagues, 2019)."], "against_photoemission": "This very pair wasn't compared. In the check's TiO₂ on GaN, the insulator's conduction edge over the channel's valence edge is 0.53 eV above one group's measured value, and the barrier for holes is 0.34 eV above one group's measured value. This design may miss by another amount.", "quench_ps": 13.8, "partly_crystallised": false, "strongest_bragg_peak_of_the_cations": 0.349, "barriers_ev": {"electrons": 0.819, "holes": 0.908}, "r2scan_gap_at_one_k_point_ev": 2.429, "largest_force_left_ev_angstrom": 0.082, "structure_from_learned_potential": {"lattice_angstrom": [[9.567, 5.524, 0.0], [-9.567, 5.524, 0.0], [0.0, 0.0, 46.461]], "sites_fractional": [["Ga", 0.997, 0.4971, 0.6043], ["Ga", 0.1675, 0.836, 0.6055], ["Ga", 0.0011, 0.9999, 0.6027], ["Ga", 0.1639, 0.329, 0.6016], ["Ga", 0.3295, 0.6641, 0.6018], ["Ga", 0.3327, 0.1662, 0.6037], ["Ga", 0.4956, 0.4977, 0.6024], ["Ga", 0.6661, 0.8273, 0.605], ["Ga", 0.4967, 0.0008, 0.604], ["Ga", 0.6637, 0.3315, 0.6044], ["Ga", 0.8308, 0.6626, 0.6038], ["Ga", 0.831, 0.1654, 0.6041], ["N", 0.1618, 0.6669, 0.5907], ["N", 0.3313, 0.9992, 0.5895], ["N", 0.1675, 0.1654, 0.5886], ["N", 0.3296, 0.4973, 0.5883], ["N", 0.5008, 0.8335, 0.5914], ["N", 0.4991, 0.3321, 0.5897], ["N", 0.6649, 0.6627, 0.5895], ["N", 0.8309, 0.9974, 0.591], ["N", 0.6648, 0.1655, 0.5901], ["N", 0.8313, 0.4968, 0.59], ["N", 0.9984, 0.8303, 0.5909], ["N", 0.9977, 0.3317, 0.5897], ["Ga", 0.1653, 0.6669, 0.5484], ["Ga", 0.333, 0.9999, 0.548], ["Ga", 0.1675, 0.1667, 0.5474], ["Ga", 0.333, 0.4994, 0.5472], ["Ga", 0.5008, 0.834, 0.5485], ["Ga", 0.5, 0.3329, 0.548], ["Ga", 0.6666, 0.6662, 0.5479], ["Ga", 0.8329, 0.9997, 0.5485], ["Ga", 0.6664, 0.1668, 0.5483], ["Ga", 0.8328, 0.4993, 0.5482], ["Ga", 0.0002, 0.8326, 0.5485], ["Ga", 0.9995, 0.3333, 0.5479], ["N", 0.0, 0.5, 0.5342], ["N", 0.1667, 0.8333, 0.5342], ["N", 0.0, 0.0, 0.5342], ["N", 0.1667, 0.3333, 0.5342], ["N", 0.3333, 0.6667, 0.5342], ["N", 0.3333, 0.1667, 0.5342], ["N", 0.5, 0.5, 0.5342], ["N", 0.6667, 0.8333, 0.5342], ["N", 0.5, 0.0, 0.5342], ["N", 0.6667, 0.3333, 0.5342], ["N", 0.8333, 0.6667, 0.5342], ["N", 0.8333, 0.1667, 0.5342], ["Ga", 0.0, 0.5, 0.4921], ["Ga", 0.1667, 0.8333, 0.4921], ["Ga", 0.0, 0.0, 0.4921], ["Ga", 0.1667, 0.3333, 0.4921], ["Ga", 0.3333, 0.6667, 0.4921], ["Ga", 0.3333, 0.1667, 0.4921], ["Ga", 0.5, 0.5, 0.4921], ["Ga", 0.6667, 0.8333, 0.4921], ["Ga", 0.5, 0.0, 0.4921], ["Ga", 0.6667, 0.3333, 0.4921], ["Ga", 0.8333, 0.6667, 0.4921], ["Ga", 0.8333, 0.1667, 0.4921], ["N", 0.1667, 0.6667, 0.4783], ["N", 0.3333, 1.0, 0.4783], ["N", 0.1667, 0.1667, 0.4783], ["N", 0.3333, 0.5, 0.4783], ["N", 0.5, 0.8333, 0.4783], ["N", 0.5, 0.3333, 0.4783], ["N", 0.6667, 0.6667, 0.4783], ["N", 0.8333, 1.0, 0.4783], ["N", 0.6667, 0.1667, 0.4783], ["N", 0.8333, 0.5, 0.4783], ["N", 0.0, 0.8333, 0.4783], ["N", 1.0, 0.3333, 0.4783], ["Ga", 0.1667, 0.6667, 0.4362], ["Ga", 0.3333, 1.0, 0.4362], ["Ga", 0.1667, 0.1667, 0.4362], ["Ga", 0.3333, 0.5, 0.4362], ["Ga", 0.5, 0.8333, 0.4362], ["Ga", 0.5, 0.3333, 0.4362], ["Ga", 0.6667, 0.6667, 0.4362], ["Ga", 0.8333, 1.0, 0.4362], ["Ga", 0.6667, 0.1667, 0.4362], ["Ga", 0.8333, 0.5, 0.4362], ["Ga", 0.0, 0.8333, 0.4362], ["Ga", 1.0, 0.3333, 0.4362], ["N", 0.0, 0.5, 0.4224], ["N", 0.1667, 0.8333, 0.4224], ["N", 0.0, 0.0, 0.4224], ["N", 0.1667, 0.3333, 0.4224], ["N", 0.3333, 0.6667, 0.4224], ["N", 0.3333, 0.1667, 0.4224], ["N", 0.5, 0.5, 0.4224], ["N", 0.6667, 0.8333, 0.4224], ["N", 0.5, 0.0, 0.4224], ["N", 0.6667, 0.3333, 0.4224], ["N", 0.8333, 0.6667, 0.4224], ["N", 0.8333, 0.1667, 0.4224], ["Ga", 0.0, 0.5, 0.3803], ["Ga", 0.1667, 0.8333, 0.3803], ["Ga", 0.0, 0.0, 0.3803], ["Ga", 0.1667, 0.3333, 0.3803], ["Ga", 0.3333, 0.6667, 0.3803], ["Ga", 0.3333, 0.1667, 0.3803], ["Ga", 0.5, 0.5, 0.3803], ["Ga", 0.6667, 0.8333, 0.3803], ["Ga", 0.5, 0.0, 0.3803], ["Ga", 0.6667, 0.3333, 0.3803], ["Ga", 0.8333, 0.6667, 0.3803], ["Ga", 0.8333, 0.1667, 0.3803], ["N", 0.1667, 0.6667, 0.3665], ["N", 0.3333, 1.0, 0.3665], ["N", 0.1667, 0.1667, 0.3665], ["N", 0.3333, 0.5, 0.3665], ["N", 0.5, 0.8333, 0.3665], ["N", 0.5, 0.3333, 0.3665], ["N", 0.6667, 0.6667, 0.3665], ["N", 0.8333, 1.0, 0.3665], ["N", 0.6667, 0.1667, 0.3665], ["N", 0.8333, 0.5, 0.3665], ["N", 0.0, 0.8333, 0.3665], ["N", 1.0, 0.3333, 0.3665], ["H", 0.3333, 1.0, 0.3446], ["H", 0.1667, 0.1667, 0.3446], ["H", 0.3333, 0.5, 0.3446], ["H", 0.5, 0.8333, 0.3446], ["H", 0.6667, 0.6667, 0.3446], ["H", 0.6667, 0.1667, 0.3446], ["H", 0.8333, 0.5, 0.3446], ["H", 0.0, 0.8333, 0.3446], ["H", 1.0, 0.3333, 0.3446], ["Ga", 0.9967, 0.4991, 0.9986], ["Ga", 0.1635, 0.8347, 0.9996], ["Ga", 0.9933, 0.9977, 0.0002], ["Ga", 0.1657, 0.3351, 0.0022], ["Ga", 0.3303, 0.6703, 0.9988], ["Ga", 0.3318, 0.1703, 0.001], ["Ga", 0.4973, 0.4996, 0.0001], ["Ga", 0.6616, 0.8352, 0.9993], ["Ga", 0.4961, 0.0008, 0.0021], ["Ga", 0.6643, 0.335, 0.0005], ["Ga", 0.8302, 0.6636, 0.9987], ["Ga", 0.8337, 0.1699, 0.0005], ["N", 0.1622, 0.667, 0.0127], ["N", 0.328, 0.0006, 0.0144], ["N", 0.162, 0.165, 0.0137], ["N", 0.3327, 0.505, 0.0135], ["N", 0.4961, 0.8332, 0.0143], ["N", 0.4984, 0.3343, 0.0148], ["N", 0.6654, 0.669, 0.0123], ["N", 0.8282, 0.0005, 0.014], ["N", 0.6654, 0.1679, 0.0134], ["N", 0.8328, 0.5, 0.0138], ["N", 0.9963, 0.8317, 0.0136], ["N", 0.9982, 0.336, 0.0145], ["Ga", 0.166, 0.6665, 0.0552], ["Ga", 0.3321, 0.9997, 0.0561], ["Ga", 0.1659, 0.1659, 0.0559], ["Ga", 0.3339, 0.5015, 0.0557], ["Ga", 0.4996, 0.8328, 0.056], ["Ga", 0.5001, 0.3335, 0.0562], ["Ga", 0.6671, 0.6673, 0.0551], ["Ga", 0.8325, 1.0, 0.0558], ["Ga", 0.667, 0.1672, 0.0558], ["Ga", 0.834, 0.5004, 0.0556], ["Ga", 0.9996, 0.8328, 0.0555], ["Ga", 0.9995, 0.3341, 0.0561], ["N", 0.0, 0.5, 0.0697], ["N", 0.1667, 0.8333, 0.0697], ["N", 0.0, 0.0, 0.0697], ["N", 0.1667, 0.3333, 0.0697], ["N", 0.3333, 0.6667, 0.0697], ["N", 0.3333, 0.1667, 0.0697], ["N", 0.5, 0.5, 0.0697], ["N", 0.6667, 0.8333, 0.0697], ["N", 0.5, 0.0, 0.0697], ["N", 0.6667, 0.3333, 0.0697], ["N", 0.8333, 0.6667, 0.0697], ["N", 0.8333, 0.1667, 0.0697], ["Ga", 0.0, 0.5, 0.1118], ["Ga", 0.1667, 0.8333, 0.1118], ["Ga", 0.0, 0.0, 0.1118], ["Ga", 0.1667, 0.3333, 0.1118], ["Ga", 0.3333, 0.6667, 0.1118], ["Ga", 0.3333, 0.1667, 0.1118], ["Ga", 0.5, 0.5, 0.1118], ["Ga", 0.6667, 0.8333, 0.1118], ["Ga", 0.5, 0.0, 0.1118], ["Ga", 0.6667, 0.3333, 0.1118], ["Ga", 0.8333, 0.6667, 0.1118], ["Ga", 0.8333, 0.1667, 0.1118], ["N", 0.1667, 0.6667, 0.1256], ["N", 0.3333, 1.0, 0.1256], ["N", 0.1667, 0.1667, 0.1256], ["N", 0.3333, 0.5, 0.1256], ["N", 0.5, 0.8333, 0.1256], ["N", 0.5, 0.3333, 0.1256], ["N", 0.6667, 0.6667, 0.1256], ["N", 0.8333, 1.0, 0.1256], ["N", 0.6667, 0.1667, 0.1256], ["N", 0.8333, 0.5, 0.1256], ["N", 0.0, 0.8333, 0.1256], ["N", 1.0, 0.3333, 0.1256], ["Ga", 0.1667, 0.6667, 0.1677], ["Ga", 0.3333, 1.0, 0.1677], ["Ga", 0.1667, 0.1667, 0.1677], ["Ga", 0.3333, 0.5, 0.1677], ["Ga", 0.5, 0.8333, 0.1677], ["Ga", 0.5, 0.3333, 0.1677], ["Ga", 0.6667, 0.6667, 0.1677], ["Ga", 0.8333, 1.0, 0.1677], ["Ga", 0.6667, 0.1667, 0.1677], ["Ga", 0.8333, 0.5, 0.1677], ["Ga", 0.0, 0.8333, 0.1677], ["Ga", 1.0, 0.3333, 0.1677], ["N", 0.0, 0.5, 0.1815], ["N", 0.1667, 0.8333, 0.1815], ["N", 0.0, 0.0, 0.1815], ["N", 0.1667, 0.3333, 0.1815], ["N", 0.3333, 0.6667, 0.1815], ["N", 0.3333, 0.1667, 0.1815], ["N", 0.5, 0.5, 0.1815], ["N", 0.6667, 0.8333, 0.1815], ["N", 0.5, 0.0, 0.1815], ["N", 0.6667, 0.3333, 0.1815], ["N", 0.8333, 0.6667, 0.1815], ["N", 0.8333, 0.1667, 0.1815], ["Ga", 0.0, 0.5, 0.2236], ["Ga", 0.1667, 0.8333, 0.2236], ["Ga", 0.0, 0.0, 0.2236], ["Ga", 0.1667, 0.3333, 0.2236], ["Ga", 0.3333, 0.6667, 0.2236], ["Ga", 0.3333, 0.1667, 0.2236], ["Ga", 0.5, 0.5, 0.2236], ["Ga", 0.6667, 0.8333, 0.2236], ["Ga", 0.5, 0.0, 0.2236], ["Ga", 0.6667, 0.3333, 0.2236], ["Ga", 0.8333, 0.6667, 0.2236], ["Ga", 0.8333, 0.1667, 0.2236], ["N", 0.1667, 0.6667, 0.2374], ["N", 0.3333, 1.0, 0.2374], ["N", 0.1667, 0.1667, 0.2374], ["N", 0.3333, 0.5, 0.2374], ["N", 0.5, 0.8333, 0.2374], ["N", 0.5, 0.3333, 0.2374], ["N", 0.6667, 0.6667, 0.2374], ["N", 0.8333, 1.0, 0.2374], ["N", 0.6667, 0.1667, 0.2374], ["N", 0.8333, 0.5, 0.2374], ["N", 0.0, 0.8333, 0.2374], ["N", 1.0, 0.3333, 0.2374], ["H", 0.3333, 1.0, 0.2593], ["H", 0.1667, 0.1667, 0.2593], ["H", 0.3333, 0.5, 0.2593], ["H", 0.5, 0.8333, 0.2593], ["H", 0.6667, 0.6667, 0.2593], ["H", 0.6667, 0.1667, 0.2593], ["H", 0.8333, 0.5, 0.2593], ["H", 0.0, 0.8333, 0.2593], ["H", 1.0, 0.3333, 0.2593], ["O", 0.2386, 0.2449, 0.7387], ["O", 0.6475, 0.7681, 0.7025], ["Sc", 0.2779, 0.6738, 0.8463], ["Sc", 0.6513, 0.151, 0.6706], ["O", 0.3591, 0.3672, 0.9094], ["O", 0.6491, 0.5046, 0.683], ["O", 0.9736, 0.6452, 0.9138], ["O", 0.1636, 0.8505, 0.9583], ["Ti", 0.7207, 0.7045, 0.6708], ["Sc", 0.8191, 0.01, 0.9374], ["O", 0.6748, 0.997, 0.6914], ["O", 0.1561, 0.4844, 0.9156], ["O", 0.8131, 0.5748, 0.8634], ["O", 0.7199, 0.0948, 0.8488], ["O", 0.8653, 0.7113, 0.7522], ["Ti", 0.3428, 0.0208, 0.9417], ["O", 0.9521, 0.9626, 0.9616], ["O", 0.4907, 0.0257, 0.6434], ["Ti", 0.3656, 0.9212, 0.7394], ["O", 0.0003, 0.4867, 0.9577], ["Ti", 0.7547, 0.632, 0.8331], ["O", 0.2951, 0.5183, 0.8644], ["Ti", 0.0013, 0.6629, 0.8727], ["O", 0.4679, 0.9929, 0.9627], ["O", 0.3305, 0.7056, 0.9594], ["O", 0.5933, 0.9225, 0.7981], ["Ti", 0.9676, 0.3253, 0.6677], ["O", 0.2897, 0.833, 0.7747], ["O", 0.3485, 0.8851, 0.9166], ["O", 0.9276, 0.6081, 0.6955], ["O", 0.3895, 0.6062, 0.6933], ["O", 0.3993, 0.9046, 0.6948], ["O", 0.7883, 0.5294, 0.8042], ["Ti", 0.8264, 0.4992, 0.6682], ["O", 0.495, 0.1902, 0.6875], ["Ti", 0.5438, 0.7291, 0.8124], ["O", 0.1515, 0.3161, 0.642], ["Ti", 0.5415, 0.9925, 0.8357], ["Ti", 0.1344, 0.15, 0.6671], ["O", 0.4979, 0.0679, 0.8692], ["Ti", 0.477, 0.353, 0.9353], ["O", 0.6541, 0.334, 0.6445], ["Ti", 0.4886, 0.7935, 0.703], ["O", 0.5811, 0.6076, 0.8338], ["O", 0.3395, 0.1724, 0.6438], ["O", 0.4875, 0.1725, 0.9189], ["Sc", 0.9863, 0.7849, 0.7178], ["O", 0.1923, 0.876, 0.7256], ["Sc", 0.9014, 0.1573, 0.8322], ["O", 0.846, 0.6513, 0.9592], ["O", 0.9613, 0.3483, 0.8217], ["O", 0.6613, 0.7196, 0.783], ["Sc", 0.2832, 0.9428, 0.8743], ["O", 0.0696, 0.5638, 0.7792], ["O", 0.6414, 0.8586, 0.9596], ["Sc", 0.9811, 0.8252, 0.9378], ["Sc", 0.2927, 0.9853, 0.8017], ["Sc", 0.6952, 0.5626, 0.7685], ["O", 0.4186, 0.7745, 0.7389], ["Ti", 0.2079, 0.0769, 0.7328], ["O", 0.3223, 0.8737, 0.8349], ["Ti", 0.7871, 0.4739, 0.9335], ["O", 0.4826, 0.4718, 0.9614], ["O", 0.5939, 0.3619, 0.7591], ["O", 0.5077, 0.8086, 0.8455], ["O", 0.6707, 0.3573, 0.9612], ["O", 0.3456, 0.1747, 0.961], ["Sc", 0.1691, 0.6704, 0.9291], ["Ti", 0.3274, 0.5127, 0.9007], ["Ti", 0.6258, 0.1536, 0.9006], ["O", 0.207, 0.873, 0.6446], ["O", 0.8823, 0.844, 0.688], ["Ti", 0.721, 0.0492, 0.7724], ["O", 0.5662, 0.0547, 0.7467], ["Ti", 0.4867, 0.8385, 0.9361], ["O", 0.8257, 0.1794, 0.6436], ["O", 0.3561, 0.0827, 0.7581], ["O", 0.8687, 0.8142, 0.8238], ["Ti", 0.814, 0.9689, 0.7043], ["O", 0.6455, 0.0117, 0.9163], ["O", 0.5024, 0.1116, 0.8069], ["O", 0.751, 0.2247, 0.7793], ["O", 0.4523, 0.6985, 0.9113], ["O", 0.6473, 0.474, 0.9158], ["O", 0.0196, 0.0894, 0.8563], ["O", 0.8629, 0.184, 0.9606], ["O", 0.3517, 0.6377, 0.805], ["Ti", 0.2597, 0.6446, 0.7721], ["O", 0.0545, 0.6097, 0.8368], ["Ti", 0.0279, 0.336, 0.9412], ["O", 0.4621, 0.4791, 0.6417], ["Ti", 0.3106, 0.4921, 0.6603], ["O", 0.3306, 0.3371, 0.6844], ["O", 0.8968, 0.9116, 0.9079], ["Ti", 0.4892, 0.3344, 0.6692], ["O", 0.1562, 0.3398, 0.9628], ["O", 0.8263, 0.6426, 0.6436], ["O", 0.0408, 0.0259, 0.641], ["O", 0.9787, 0.1364, 0.6877], ["O", 0.677, 0.7883, 0.6434], ["Sc", 0.2569, 0.4101, 0.719], ["Ti", 0.9479, 0.489, 0.808], ["O", 0.7805, 0.3217, 0.9086], ["Ti", 0.5694, 0.1973, 0.7704], ["O", 0.2444, 0.0533, 0.8414], ["Ti", 0.3342, 0.0011, 0.6674], ["O", 0.204, 0.0571, 0.6909], ["O", 0.1337, 0.4206, 0.6879], ["O", 0.0215, 0.9733, 0.7389], ["O", 0.7876, 0.9784, 0.743], ["O", 0.0017, 0.1803, 0.9146], ["O", 0.8713, 0.0549, 0.7951], ["O", 0.0927, 0.9655, 0.796], ["O", 0.308, 0.6249, 0.6401], ["O", 0.2559, 0.5104, 0.7523], ["Sc", 0.8928, 0.8927, 0.775], ["O", 0.1792, 0.0119, 0.9102], ["Ti", 0.0514, 0.0647, 0.8965], ["Ti", 0.0573, 0.9648, 0.835], ["O", 0.0523, 0.8413, 0.8652], ["O", 0.9685, 0.4725, 0.6443], ["O", 0.8281, 0.3275, 0.6876], ["O", 0.1915, 0.7118, 0.8825]]}, "structure_after_r2scan": {"lattice_angstrom": [[9.567, 5.524, 0.0], [-9.567, 5.524, 0.0], [0.0, 0.0, 46.461]], "sites_fractional": [["Ga", 0.9992, 0.4968, 0.604], ["Ga", 0.1704, 0.8354, 0.6056], ["Ga", 0.004, 0.9994, 0.6031], ["Ga", 0.1656, 0.3282, 0.602], ["Ga", 0.3321, 0.6632, 0.6025], ["Ga", 0.3351, 0.1652, 0.6038], ["Ga", 0.498, 0.4967, 0.6026], ["Ga", 0.6688, 0.8263, 0.6052], ["Ga", 0.4999, 0.0004, 0.6038], ["Ga", 0.6659, 0.331, 0.6043], ["Ga", 0.8334, 0.6618, 0.6038], ["Ga", 0.8334, 0.1647, 0.6043], ["N", 0.165, 0.6663, 0.5909], ["N", 0.3339, 0.9988, 0.5896], ["N", 0.1698, 0.1652, 0.5889], ["N", 0.3316, 0.4964, 0.5886], ["N", 0.503, 0.8324, 0.5916], ["N", 0.5009, 0.3312, 0.5897], ["N", 0.6673, 0.662, 0.5897], ["N", 0.8335, 0.9968, 0.5912], ["N", 0.6678, 0.1654, 0.5902], ["N", 0.8335, 0.4962, 0.59], ["N", 0.0012, 0.8299, 0.591], ["N", 0.9996, 0.3311, 0.5899], ["Ga", 0.1659, 0.667, 0.5485], ["Ga", 0.3332, 0.9999, 0.5481], ["Ga", 0.1677, 0.1668, 0.5475], ["Ga", 0.3331, 0.4993, 0.5474], ["Ga", 0.5011, 0.8337, 0.5486], ["Ga", 0.5001, 0.3328, 0.548], ["Ga", 0.6669, 0.6661, 0.548], ["Ga", 0.8332, 0.9996, 0.5486], ["Ga", 0.6669, 0.1669, 0.5483], ["Ga", 0.833, 0.4993, 0.5482], ["Ga", 0.0005, 0.8326, 0.5485], ["Ga", 0.9998, 0.3332, 0.548], ["N", 0.0, 0.5, 0.5342], ["N", 0.1667, 0.8333, 0.5342], ["N", 0.0, 0.0, 0.5342], ["N", 0.1667, 0.3333, 0.5342], ["N", 0.3333, 0.6667, 0.5342], ["N", 0.3333, 0.1667, 0.5342], ["N", 0.5, 0.5, 0.5342], ["N", 0.6667, 0.8333, 0.5342], ["N", 0.5, 0.0, 0.5342], ["N", 0.6667, 0.3333, 0.5342], ["N", 0.8333, 0.6667, 0.5342], ["N", 0.8333, 0.1667, 0.5342], ["Ga", 0.0, 0.5, 0.4921], ["Ga", 0.1667, 0.8333, 0.4921], ["Ga", 0.0, 0.0, 0.4921], ["Ga", 0.1667, 0.3333, 0.4921], ["Ga", 0.3333, 0.6667, 0.4921], ["Ga", 0.3333, 0.1667, 0.4921], ["Ga", 0.5, 0.5, 0.4921], ["Ga", 0.6667, 0.8333, 0.4921], ["Ga", 0.5, 0.0, 0.4921], ["Ga", 0.6667, 0.3333, 0.4921], ["Ga", 0.8333, 0.6667, 0.4921], ["Ga", 0.8333, 0.1667, 0.4921], ["N", 0.1667, 0.6667, 0.4783], ["N", 0.3333, 1.0, 0.4783], ["N", 0.1667, 0.1667, 0.4783], ["N", 0.3333, 0.5, 0.4783], ["N", 0.5, 0.8333, 0.4783], ["N", 0.5, 0.3333, 0.4783], ["N", 0.6667, 0.6667, 0.4783], ["N", 0.8333, 1.0, 0.4783], ["N", 0.6667, 0.1667, 0.4783], ["N", 0.8333, 0.5, 0.4783], ["N", 0.0, 0.8333, 0.4783], ["N", 1.0, 0.3333, 0.4783], ["Ga", 0.1667, 0.6667, 0.4362], ["Ga", 0.3333, 1.0, 0.4362], ["Ga", 0.1667, 0.1667, 0.4362], ["Ga", 0.3333, 0.5, 0.4362], ["Ga", 0.5, 0.8333, 0.4362], ["Ga", 0.5, 0.3333, 0.4362], ["Ga", 0.6667, 0.6667, 0.4362], ["Ga", 0.8333, 1.0, 0.4362], ["Ga", 0.6667, 0.1667, 0.4362], ["Ga", 0.8333, 0.5, 0.4362], ["Ga", 0.0, 0.8333, 0.4362], ["Ga", 1.0, 0.3333, 0.4362], ["N", 0.0, 0.5, 0.4224], ["N", 0.1667, 0.8333, 0.4224], ["N", 0.0, 0.0, 0.4224], ["N", 0.1667, 0.3333, 0.4224], ["N", 0.3333, 0.6667, 0.4224], ["N", 0.3333, 0.1667, 0.4224], ["N", 0.5, 0.5, 0.4224], ["N", 0.6667, 0.8333, 0.4224], ["N", 0.5, 0.0, 0.4224], ["N", 0.6667, 0.3333, 0.4224], ["N", 0.8333, 0.6667, 0.4224], ["N", 0.8333, 0.1667, 0.4224], ["Ga", 0.0, 0.5, 0.3803], ["Ga", 0.1667, 0.8333, 0.3803], ["Ga", 0.0, 0.0, 0.3803], ["Ga", 0.1667, 0.3333, 0.3803], ["Ga", 0.3333, 0.6667, 0.3803], ["Ga", 0.3333, 0.1667, 0.3803], ["Ga", 0.5, 0.5, 0.3803], ["Ga", 0.6667, 0.8333, 0.3803], ["Ga", 0.5, 0.0, 0.3803], ["Ga", 0.6667, 0.3333, 0.3803], ["Ga", 0.8333, 0.6667, 0.3803], ["Ga", 0.8333, 0.1667, 0.3803], ["N", 0.1667, 0.6667, 0.3665], ["N", 0.3333, 1.0, 0.3665], ["N", 0.1667, 0.1667, 0.3665], ["N", 0.3333, 0.5, 0.3665], ["N", 0.5, 0.8333, 0.3665], ["N", 0.5, 0.3333, 0.3665], ["N", 0.6667, 0.6667, 0.3665], ["N", 0.8333, 1.0, 0.3665], ["N", 0.6667, 0.1667, 0.3665], ["N", 0.8333, 0.5, 0.3665], ["N", 0.0, 0.8333, 0.3665], ["N", 1.0, 0.3333, 0.3665], ["H", 0.3333, 1.0, 0.3446], ["H", 0.1667, 0.1667, 0.3446], ["H", 0.3333, 0.5, 0.3446], ["H", 0.5, 0.8333, 0.3446], ["H", 0.6667, 0.6667, 0.3446], ["H", 0.6667, 0.1667, 0.3446], ["H", 0.8333, 0.5, 0.3446], ["H", 0.0, 0.8333, 0.3446], ["H", 1.0, 0.3333, 0.3446], ["Ga", 0.9997, 0.5006, 0.9985], ["Ga", 0.1668, 0.8371, 0.9998], ["Ga", 0.9954, 0.9983, 0.0003], ["Ga", 0.1681, 0.3366, 0.0022], ["Ga", 0.3331, 0.6729, 0.999], ["Ga", 0.3357, 0.1726, 0.0012], ["Ga", 0.5006, 0.5018, 0.0002], ["Ga", 0.6646, 0.8373, 0.9996], ["Ga", 0.4986, 0.0027, 0.0018], ["Ga", 0.6672, 0.3372, 0.0003], ["Ga", 0.8345, 0.6659, 0.9986], ["Ga", 0.8369, 0.1714, 0.0003], ["N", 0.1646, 0.6687, 0.0128], ["N", 0.3312, 0.0028, 0.0145], ["N", 0.1649, 0.1664, 0.0135], ["N", 0.3355, 0.5067, 0.0135], ["N", 0.4989, 0.8355, 0.0143], ["N", 0.5017, 0.3367, 0.0149], ["N", 0.6692, 0.6712, 0.0123], ["N", 0.8311, 0.0023, 0.0141], ["N", 0.6684, 0.17, 0.0132], ["N", 0.8356, 0.5017, 0.0137], ["N", 0.9994, 0.8333, 0.0137], ["N", 0.001, 0.3377, 0.0146], ["Ga", 0.166, 0.6666, 0.0552], ["Ga", 0.3325, 1.0, 0.0561], ["Ga", 0.1662, 0.1661, 0.0559], ["Ga", 0.3342, 0.5018, 0.0557], ["Ga", 0.4998, 0.8331, 0.056], ["Ga", 0.5006, 0.3338, 0.0563], ["Ga", 0.6677, 0.6676, 0.0551], ["Ga", 0.8328, 0.0002, 0.0558], ["Ga", 0.6673, 0.1675, 0.0556], ["Ga", 0.8342, 0.5006, 0.0555], ["Ga", 0.9998, 0.8328, 0.0555], ["Ga", 0.9997, 0.3343, 0.0561], ["N", 0.0, 0.5, 0.0697], ["N", 0.1667, 0.8333, 0.0697], ["N", 0.0, 0.0, 0.0697], ["N", 0.1667, 0.3333, 0.0697], ["N", 0.3333, 0.6667, 0.0697], ["N", 0.3333, 0.1667, 0.0697], ["N", 0.5, 0.5, 0.0697], ["N", 0.6667, 0.8333, 0.0697], ["N", 0.5, 0.0, 0.0697], ["N", 0.6667, 0.3333, 0.0697], ["N", 0.8333, 0.6667, 0.0697], ["N", 0.8333, 0.1667, 0.0697], ["Ga", 0.0, 0.5, 0.1118], ["Ga", 0.1667, 0.8333, 0.1118], ["Ga", 0.0, 0.0, 0.1118], ["Ga", 0.1667, 0.3333, 0.1118], ["Ga", 0.3333, 0.6667, 0.1118], ["Ga", 0.3333, 0.1667, 0.1118], ["Ga", 0.5, 0.5, 0.1118], ["Ga", 0.6667, 0.8333, 0.1118], ["Ga", 0.5, 0.0, 0.1118], ["Ga", 0.6667, 0.3333, 0.1118], ["Ga", 0.8333, 0.6667, 0.1118], ["Ga", 0.8333, 0.1667, 0.1118], ["N", 0.1667, 0.6667, 0.1256], ["N", 0.3333, 1.0, 0.1256], ["N", 0.1667, 0.1667, 0.1256], ["N", 0.3333, 0.5, 0.1256], ["N", 0.5, 0.8333, 0.1256], ["N", 0.5, 0.3333, 0.1256], ["N", 0.6667, 0.6667, 0.1256], ["N", 0.8333, 1.0, 0.1256], ["N", 0.6667, 0.1667, 0.1256], ["N", 0.8333, 0.5, 0.1256], ["N", 0.0, 0.8333, 0.1256], ["N", 1.0, 0.3333, 0.1256], ["Ga", 0.1667, 0.6667, 0.1677], ["Ga", 0.3333, 1.0, 0.1677], ["Ga", 0.1667, 0.1667, 0.1677], ["Ga", 0.3333, 0.5, 0.1677], ["Ga", 0.5, 0.8333, 0.1677], ["Ga", 0.5, 0.3333, 0.1677], ["Ga", 0.6667, 0.6667, 0.1677], ["Ga", 0.8333, 1.0, 0.1677], ["Ga", 0.6667, 0.1667, 0.1677], ["Ga", 0.8333, 0.5, 0.1677], ["Ga", 0.0, 0.8333, 0.1677], ["Ga", 1.0, 0.3333, 0.1677], ["N", 0.0, 0.5, 0.1815], ["N", 0.1667, 0.8333, 0.1815], ["N", 0.0, 0.0, 0.1815], ["N", 0.1667, 0.3333, 0.1815], ["N", 0.3333, 0.6667, 0.1815], ["N", 0.3333, 0.1667, 0.1815], ["N", 0.5, 0.5, 0.1815], ["N", 0.6667, 0.8333, 0.1815], ["N", 0.5, 0.0, 0.1815], ["N", 0.6667, 0.3333, 0.1815], ["N", 0.8333, 0.6667, 0.1815], ["N", 0.8333, 0.1667, 0.1815], ["Ga", 0.0, 0.5, 0.2236], ["Ga", 0.1667, 0.8333, 0.2236], ["Ga", 0.0, 0.0, 0.2236], ["Ga", 0.1667, 0.3333, 0.2236], ["Ga", 0.3333, 0.6667, 0.2236], ["Ga", 0.3333, 0.1667, 0.2236], ["Ga", 0.5, 0.5, 0.2236], ["Ga", 0.6667, 0.8333, 0.2236], ["Ga", 0.5, 0.0, 0.2236], ["Ga", 0.6667, 0.3333, 0.2236], ["Ga", 0.8333, 0.6667, 0.2236], ["Ga", 0.8333, 0.1667, 0.2236], ["N", 0.1667, 0.6667, 0.2374], ["N", 0.3333, 1.0, 0.2374], ["N", 0.1667, 0.1667, 0.2374], ["N", 0.3333, 0.5, 0.2374], ["N", 0.5, 0.8333, 0.2374], ["N", 0.5, 0.3333, 0.2374], ["N", 0.6667, 0.6667, 0.2374], ["N", 0.8333, 1.0, 0.2374], ["N", 0.6667, 0.1667, 0.2374], ["N", 0.8333, 0.5, 0.2374], ["N", 0.0, 0.8333, 0.2374], ["N", 1.0, 0.3333, 0.2374], ["H", 0.3333, 1.0, 0.2593], ["H", 0.1667, 0.1667, 0.2593], ["H", 0.3333, 0.5, 0.2593], ["H", 0.5, 0.8333, 0.2593], ["H", 0.6667, 0.6667, 0.2593], ["H", 0.6667, 0.1667, 0.2593], ["H", 0.8333, 0.5, 0.2593], ["H", 0.0, 0.8333, 0.2593], ["H", 1.0, 0.3333, 0.2593], ["O", 0.2668, 0.2463, 0.7389], ["O", 0.6551, 0.7621, 0.702], ["Sc", 0.3, 0.6774, 0.8463], ["Sc", 0.6605, 0.146, 0.6709], ["O", 0.3715, 0.3722, 0.9102], ["O", 0.6557, 0.5003, 0.6833], ["O", 0.9898, 0.6542, 0.9128], ["O", 0.1714, 0.8584, 0.9589], ["Ti", 0.7281, 0.701, 0.6702], ["Sc", 0.8277, 0.0122, 0.9373], ["O", 0.6862, 0.9937, 0.6912], ["O", 0.1667, 0.4873, 0.916], ["O", 0.8431, 0.5863, 0.8595], ["O", 0.7541, 0.091, 0.8459], ["O", 0.892, 0.7161, 0.7508], ["Ti", 0.3427, 0.026, 0.9416], ["O", 0.9543, 0.9607, 0.9619], ["O", 0.4997, 0.0254, 0.6432], ["Ti", 0.3859, 0.918, 0.7404], ["O", 0.0039, 0.4875, 0.9577], ["Ti", 0.7782, 0.6421, 0.8293], ["O", 0.3103, 0.5202, 0.865], ["Ti", 0.0241, 0.6734, 0.8718], ["O", 0.472, 0.9971, 0.9626], ["O", 0.3355, 0.7124, 0.96], ["O", 0.6229, 0.9122, 0.7983], ["Ti", 0.9776, 0.3302, 0.6668], ["O", 0.3232, 0.8338, 0.7763], ["O", 0.3573, 0.8942, 0.9164], ["O", 0.9387, 0.6101, 0.6948], ["O", 0.3955, 0.5969, 0.6937], ["O", 0.4146, 0.9041, 0.6942], ["O", 0.8217, 0.5345, 0.8018], ["Ti", 0.8316, 0.4964, 0.6688], ["O", 0.5028, 0.1876, 0.6875], ["Ti", 0.5679, 0.7274, 0.8153], ["O", 0.1537, 0.3155, 0.6423], ["Ti", 0.5745, 0.9964, 0.8358], ["Ti", 0.1445, 0.1449, 0.6677], ["O", 0.5336, 0.0756, 0.8693], ["Ti", 0.4929, 0.3615, 0.9357], ["O", 0.6573, 0.3329, 0.6443], ["Ti", 0.498, 0.7875, 0.7015], ["O", 0.6123, 0.6236, 0.8398], ["O", 0.3452, 0.1688, 0.6439], ["O", 0.4912, 0.1775, 0.9181], ["Sc", 0.0106, 0.7925, 0.7161], ["O", 0.2128, 0.8719, 0.7272], ["Sc", 0.9364, 0.1687, 0.8295], ["O", 0.8588, 0.6549, 0.9593], ["O", 0.9843, 0.3608, 0.8225], ["O", 0.6924, 0.6966, 0.7885], ["Sc", 0.3138, 0.9508, 0.8735], ["O", 0.1034, 0.5619, 0.7777], ["O", 0.6473, 0.8635, 0.9601], ["Sc", 0.9917, 0.8306, 0.9371], ["Sc", 0.3236, 0.9886, 0.8021], ["Sc", 0.7269, 0.5579, 0.7663], ["O", 0.4335, 0.7683, 0.7379], ["Ti", 0.235, 0.0778, 0.7332], ["O", 0.3521, 0.8808, 0.8359], ["Ti", 0.8014, 0.4803, 0.9341], ["O", 0.4956, 0.4803, 0.9615], ["O", 0.6302, 0.3561, 0.7577], ["O", 0.5306, 0.8111, 0.8468], ["O", 0.6762, 0.361, 0.9611], ["O", 0.3591, 0.1829, 0.9615], ["Sc", 0.1825, 0.6742, 0.9279], ["Ti", 0.3395, 0.517, 0.9015], ["Ti", 0.6372, 0.1623, 0.903], ["O", 0.2138, 0.8684, 0.6447], ["O", 0.8914, 0.8405, 0.6879], ["Ti", 0.7463, 0.0389, 0.7718], ["O", 0.5907, 0.0446, 0.7474], ["Ti", 0.4949, 0.8474, 0.9371], ["O", 0.8334, 0.1785, 0.644], ["O", 0.3845, 0.0821, 0.7584], ["O", 0.904, 0.8252, 0.8238], ["Ti", 0.825, 0.9628, 0.7036], ["O", 0.6546, 0.0175, 0.9178], ["O", 0.5352, 0.1106, 0.8069], ["O", 0.7813, 0.2159, 0.7787], ["O", 0.4543, 0.7041, 0.9124], ["O", 0.6627, 0.4805, 0.9158], ["O", 0.0478, 0.0988, 0.8557], ["O", 0.8712, 0.1855, 0.9608], ["O", 0.377, 0.6367, 0.8063], ["Ti", 0.2931, 0.6429, 0.7719], ["O", 0.0891, 0.631, 0.835], ["Ti", 0.0345, 0.3384, 0.9411], ["O", 0.4683, 0.4773, 0.6419], ["Ti", 0.316, 0.4881, 0.6603], ["O", 0.3319, 0.3293, 0.6838], ["O", 0.9073, 0.9168, 0.9074], ["Ti", 0.4966, 0.3298, 0.6687], ["O", 0.1622, 0.3427, 0.963], ["O", 0.8309, 0.6406, 0.6436], ["O", 0.0477, 0.0235, 0.6412], ["O", 0.9928, 0.1293, 0.6893], ["O", 0.6827, 0.7885, 0.6437], ["Sc", 0.2647, 0.4027, 0.7192], ["Ti", 0.9823, 0.5053, 0.8074], ["O", 0.7966, 0.3267, 0.9105], ["Ti", 0.6034, 0.1925, 0.7701], ["O", 0.2787, 0.0641, 0.8416], ["Ti", 0.3431, 0.9956, 0.6673], ["O", 0.212, 0.046, 0.6912], ["O", 0.1369, 0.4163, 0.6889], ["O", 0.0513, 0.9771, 0.7402], ["O", 0.8063, 0.9628, 0.7428], ["O", 0.0107, 0.1844, 0.9148], ["O", 0.9041, 0.0561, 0.7937], ["O", 0.1262, 0.9686, 0.7964], ["O", 0.3166, 0.625, 0.6409], ["O", 0.3035, 0.5104, 0.7537], ["Sc", 0.9271, 0.8916, 0.7759], ["O", 0.1856, 0.0205, 0.9132], ["Ti", 0.0627, 0.0708, 0.8967], ["Ti", 0.091, 0.976, 0.8352], ["O", 0.0837, 0.8563, 0.8661], ["O", 0.9754, 0.4738, 0.6442], ["O", 0.834, 0.3281, 0.6869], ["O", 0.2106, 0.7142, 0.8824]]}, "definitions": "The barrier for holes is the channel's valence edge less the insulator's, and that for electrons is the insulator's conduction edge less the channel's. By our own rule, the glass's valence edge passes over one filled level for every 20 anions, which in oxides usually puts it 0.2 to 0.7 eV under the highest, and with nitrogen can put it further. Its conduction edge passes over up to as many empty levels that are spread over fewer than ten atoms.", "run_times": ["r²SCAN and HSE06 on the channel's crystal (4 atoms): 11 s on 16 vCPUs (Intel Xeon).", "melt, quench and vibrations of the glass with PET-MAD, 6 runs (114 atoms): 959 to 2,454 s each on 4 vCPUs (AMD EPYC, Intel Xeon).", "r²SCAN relaxation of the glass in the DFT code, 6 runs (114 atoms): 148 to 847 s each on 16 vCPUs (AMD EPYC).", "levels of the glass in the DFT code, once with HSE06 and twice with dielectric-dependent PBE0, 6 runs (114 atoms): 301 to 576 s each on 16 vCPUs (AMD EPYC, Intel Xeon).", "melt and quench of the insulator on the channel with PET-MAD, 10 runs (291 atoms): 641 to 2,564 s each on 16 vCPUs (AMD EPYC, Intel Xeon).", "r²SCAN relaxation of the stack in the DFT code, 10 runs (381 atoms): 397 to 714 s each on 16 vCPUs (AMD EPYC, Intel Xeon)."]}